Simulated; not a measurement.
{"formula": "BiTiO3Cl", "space_group": "C2/m", "property": "effective masses", "method": {"name": "r²SCAN+rVV10 without spin–orbit coupling or phonons, as the bare bands' conductivity masses, averaged over each edge's carriers at 300 K", "program": "The DFT code and BoltzTraP2 26.3.1"}, "notes": ["The layers lie in the ab plane.", "A carrier's mass is the harmonic mean over directions.", "The distance to the next band is the least at one k-point, among the states within 0.1 eV of the edge.", "Spin–orbit coupling on its heavy atoms can change the masses markedly.", "Coordinates of k are in the reciprocal axes of the conventional cell.", "The remaining notes are on the crystal's structure and ground state.", "Without spin–orbit coupling, a wide gap in r²SCAN+rVV10 of an oxide of Bi is typically within about 10% of the measured edge of absorption.", "With spin–orbit coupling a gap in r²SCAN+rVV10 is usually too narrow, so it needn't be nearer the real one than the gap without."], "caution": "Some of these results are doubtful; see the notes after them.", "structure": {"cell": {"a": 9.602, "b": 3.854, "c": 10.802, "beta": 108.16}, "sites": [["Bi", "4i", 0.2302, 0, 0.2091], ["Ti", "4i", 0.3769, 0, 0.5621], ["O", "4i", 0.164, 0, 0.4441], ["O", "4i", 0.3355, 0, 0.7208], ["O", "4i", 0.4181, 0, 0.3848], ["Cl", "4i", 0.1004, 0, 0.8907]], "relaxed_in": "r²SCAN+rVV10", "starting_structure": "a calculated one, made by putting other elements into a structure from the Materials Project or the Crystallography Open Database and relaxing it with the learned potential PET-OMat"}, "values": {"electron_mass_mₑ": 3.0, "electron_masses_by_direction_mₑ": {"along b": 1.1, "at 18° from a": 11, "at 18° from the normal to the ab plane": 41}, "electron_mass_within_layers_mₑ": 2.0, "electron_density_of_states_mass_mₑ": 4.4, "effective_density_of_conduction_states_at_300_K_per_cm3": 2.3e+20, "conduction_bottom_at": "Γ", "distance_to_the_next_conduction_band_eV": 0.15, "hole_mass_mₑ": 3.6, "hole_masses_by_direction_mₑ": {"along b": 2.0, "at 16° from the normal to the ab plane": 4.4, "at 16° from a": 9.4}, "hole_mass_within_layers_mₑ": 3.2, "hole_density_of_states_mass_mₑ": 6.0, "effective_density_of_valence_states_at_300_K_per_cm3": 3.7e+20, "valence_top_at": "near k = (0.08, 0.54, 0.45)", "distance_to_the_next_valence_band_eV": 0.02}, "ground_state": {"method": "r²SCAN+rVV10", "program": "dft", "energy_above_hull_meV_per_atom": 38, "magnetic_order": "none"}, "notes_on_the_results": {"notes": ["With spin–orbit coupling the conduction bottom is at a point near k = (0.67, 0, 0), so the electrons' masses may differ from these."], "on_the_method": {"known_error": "We have no test on bands as narrow as its holes', whose masses depend strongly on the functional, and whose real carriers often hop as small polarons."}}, "run_times": {"this_property": ["r²SCAN+rVV10 single point with band energies, 5 runs (12 atoms, 48 k-points): from 6 s (bands at 82 k-points) to 24 s (bands at 263 k-points) on 16 vCPUs, summing to 64 s.", "r²SCAN+rVV10 single point with band energies (12 atoms, 48 k-points, bands at 1 k-point): 10 s on 4 vCPUs (Intel Xeon).", "BoltzTraP2, band interpolation and Boltzmann transport (12 atoms, 5 bands, 593 irreducible k-points): 12 s on 4 vCPUs (AMD EPYC).", "Together these used 19 vCPU-minutes."]}}